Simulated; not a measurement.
{"property": "core-level binding energies and their shifts (XPS)", "surface": "aminated monoclinic HfO₂(001), with 3.8 bridging NH₂ and 3.8 bridging OH per nm²", "species": "RuO4 (ruthenium tetroxide), adsorbed whole. 1 of its O is bonded to 2 Hf of the surface; its Ru is bonded to 1 N of the surface; 1 of its O is bonded to 1 Hf of the surface. It accepts 1 hydrogen bond. Within the slab 1 Hf–N bond opened.", "structure_from": "r²SCAN+rVV10 in our DFT code relaxed it, after a search with a learned potential. It's the lowest structure found in which the adsorbate stays whole, and its reactions, which may lead lower, weren't searched for. In that functional it lies at -0.94 eV from the clean slab and the free adsorbate.", "series": ["Core levels after adsorption of compounds of Ru on aminated monoclinic HfO₂(001), with 3.8 bridging NH₂ and 3.8 bridging OH per nm², changing the ligands", "Core levels after adsorption of RuO4 on monoclinic HfO₂(001), changing how the surface is ended"], "slab": "The slab was cut from the bulk crystal, with 4 trilayers, of which the lowest is held. NH₃ was split on it, at places that were sought with the learned potential PET-MAD and ranked in r²SCAN+rVV10. Its back has the same ending, which is held too. Here its cell has 24 H, 8 N, 68 O, 32 Hf and Ru in all, on 1.06 nm², which makes 0.95 of the added species per nm². The clean face is metastable, as a rearranged form of a slab of 128 atoms lies about 0.5 eV lower in r²SCAN+rVV10.", "definition": "A binding energy is the energy that takes one electron out of that atom's core shell, with the other electrons relaxed and the nuclei held, as in the main line of an X-ray photoelectron spectrum (XPS). It counts from the clean face's vacuum level, with the substrate's own lines held where they are on the clean face, as spectra are aligned in practice. A measured spectrum counts from the sample's Fermi level, and so lies several eV lower, so it's the distances between the lines here, the substrate's included, that compare with one. A shift is this line less the other, so that a positive one is a higher binding energy. Its initial-state part is the change in the depth of the shell's Kohn–Sham level without a hole, and its final-state part is the rest, which is negative where the hole is better screened. Satellites, multiplets and vibrations are left out.", "method": "Plane-wave PAW DFT in VASP 6.6.1, in r²SCAN, HSE06 and PBEsol, all on that one structure, with a cutoff of 450 eV, real-space projectors, Gaussian smearing of 0.05 eV, the Γ point, and the Coulomb kernel cut off across the vacuum. The PAW files are H, N_GW, O, Hf_sv_GW and Ru. Each energy is the difference of two self-consistent total energies, with and without the hole (ΔSCF). The hole is spherical and has no spin, and the rest of the core is frozen. The runs have no spin. The electron leaves the slab. Our own classical correction turns the thin slab, with a hole in every cell, into a thick solid with one hole. It treats the hole as a charge in a layered dielectric (after Komsa and Pasquarello, Phys. Rev. Lett. 110, 095505, 2013), whose permittivity is the slab's own answer to a field in r²SCAN. With a hole the bands' fillings are held, with few or no empty bands, so VASP's warnings of too few bands and of their order are expected. The energy is minimised until a step gains under 3 meV, or for at most 16 steps (twice, if those still gain over 30), in PBEsol from the ground state's orbitals, and then in each other functional from the last one's. That aims at the state which grows out of the ground state, though where the hole pulls an empty level down, electrons can drift into it. Charges are Bader's, from critic2, and count the hole's own. They're only a rough guide to a shift, since a hole makes its atom's basin swell, and the border between two atoms of one element moves easily. So a species' gain of Bader electrons overstates what the hole draws from the slab, most of all where its atom is bonded to the surface. A bond here is a distance within about 0.4 Å of the sum of two covalent radii.", "scale": "The calculation gives only differences, so each functional is made to match one measured line of each element, which no shift depends on: Ru 3d5/2 at 280 eV from the Fermi level in ruthenium (as given by the X-Ray Data Booklet), with HSE06 made to match r²SCAN on RuCp2 gas instead; O 1s at 539.9 eV in H2O gas (as given by Ozaki et al., 2016); Hf 4f7/2 at 14.2 eV from the Fermi level in hafnium (as given by the X-Ray Data Booklet), with HSE06 made to match r²SCAN on HfCl4 gas instead; N 1s at 405.52 eV in NH3 gas (as given by Jana and Herbert, 2023). ", "known_errors": "Our lab check was on OH, water and small molecules on oxides, half of them on TiO₂. r²SCAN missed 14 measured shifts between two lines of one element in one sample by 0.30 eV on average, or 11% of their mean size (HSE06 by 0.31 eV and PBEsol by 0.29 eV), and by 1.1 at most, and had the right sign in 14 of the 14 of 0.2 eV or more. It missed 4 distances between lines of unlike elements by 0.34 eV on average, or 0.16% (HSE06 by 0.26 eV and PBEsol by 0.53 eV), and by 0.5 at most. That met our own marks. It had no case like this one, with such a species on this sort of substrate, so these values' errors may be larger. A transition metal's own line in a compound is less sure: r²SCAN missed 6 measured shifts of Ti, Cr, Fe and Co between gases by 0.45 eV on average, or 18% (HSE06 by 0.30 eV). The scale of Ru and Hf is set in a metallic crystal, and carries over to other materials less well. On such scales r²SCAN's binding energies of gases were off from measurements by -0.1 to +0.1 eV for Sn, -1.2 to -0.3 eV for Ti, -1.1 to -0.3 eV for Cr, +0.3 to +0.4 eV for Fe and +0.2 to +0.9 eV for Co (at most 0.3%), and no other element was tested. A distance between such a line and another element's has that error too, and shifts between like compounds should be surer. On the molecules by which we chose the PAW files, r²SCAN's shifts differed on average from those of all-electron PySCF, whose whole core relaxes, by 0.34 eV for Ru (5%; 3 molecules; 0.07 eV in the final-state part alone), 0.03 eV for O (2%; 8 molecules; 0.05 eV in the final-state part alone), 0.04 eV for Hf (2%; 3 molecules; 0.25 eV in the final-state part alone) and 0.04 eV for N (1%; 8 molecules; 0.02 eV in the final-state part alone). In tests on a few insulators and semiconductors, a line moved by 0.03 eV on average and 0.16 at most with the holes twice as far apart, at the same coverage (21 holes, in PBEsol); by 0.03 eV on average and 0.10 at most with a thicker slab (9 holes, in PBEsol); by 0.01 eV on average and 0.08 at most with a finer k-mesh (15 holes, in PBEsol); by 0.03 eV on average and 0.13 at most with a cutoff of 600 eV and exact projectors (9 holes, in r²SCAN). Between our thin slabs of one compound, the distance of the substrate's own lines from each other varies by up to about 0.4 eV (0.7 in SrTiO₃). No shift of a surface species from a free molecule was checked against measurements, and such a one also has the error of the face's vacuum level. The lines are for this coverage, and include the field of the species in the other cells. In three PBEsol tests outside metals, a quarter of the coverage moved a line by 0.14 to 0.37 eV, or 14 to 27% of the species' change to the vacuum level. A line also depends on its structure: bonds 0.02 Å shorter moved one molecule's Hf 4f by 0.22 eV.", "substrate": {"about": "Its own lines are of a hole on one atom near the clean slab's middle, which is only 5 Å under its outermost atoms, moved by their initial-state shifts to the mean of that element's atoms there.", "binding_energy_eV": {"Hf 4f7/2": {"r²SCAN": 20.8, "HSE06": 20.77, "PBEsol": 20.41}, "O 1s": {"r²SCAN": 534.71, "HSE06": 534.7, "PBEsol": 534.81}}, "standard_deviation_of_those_atoms'_levels_in_r²SCAN_eV": {"Hf": 0.02, "O": 0.16}, "electronic_permittivity_in_the_slab's_middle_in_r²SCAN": 4.4, "change_of_the_vacuum_level_from_the_clean_face's_in_r²SCAN_eV": 0.22}, "lines": [{"line": "Ru 3d5/2", "atom": "Ru1", "which_is": "Ru in RuO4, bonded to 4 O, and to N of the surface", "atoms_like_it_with_itself": 1, "bond_lengths_ang": {"O": [1.67, 1.71, 1.73, 1.86], "surface N": [2.16]}, "height_over_the_clean_face's_outermost_heavy_atom_ang": 1.3, "rerun": "So r²SCAN and HSE06 were run again from r²SCAN's own ground state, which stops sooner, with less of that transfer, and those are the values here. Where a transfer is real, the first value may be the better one. PBEsol's correction for the images takes the new dipole too. At first r²SCAN gave 290.95 eV.", "doubt": "Its energy was slow to settle, probably as electrons drifted into a level that the hole pulls down. So every functional's value may include some or all of that transfer, and a measured line may be split, or lie higher. The functionals differ by over 1 eV, which is far more than usual.", "binding_energy_eV": {"r²SCAN": 291.61, "HSE06": 292.32, "PBEsol": 290.85}, "shifts": [{"from": "free RuO4's Ru bonded to 4 O", "eV": {"r²SCAN": -4.04, "HSE06": -3.89, "PBEsol": -3.99}, "initial-state_part_in_r²SCAN_eV": -0.87, "final-state_part_in_r²SCAN_eV": -3.17}], "in_r²SCAN": {"bader_charge_without_and_with_the_hole_e": [2.17, 1.63], "species'_gain_of_bader_electrons_with_the_hole": 0.85, "correction_for_the_hole's_images_already_included_eV": 3.07}}, {"line": "O 1s", "atom": "O2", "which_is": "O in RuO4, bonded to Ru, and to 2 Hf of the surface", "atoms_like_it_with_itself": 1, "bond_lengths_ang": {"Ru": [1.86], "surface Hf": [2.21, 2.29]}, "height_over_the_clean_face's_outermost_heavy_atom_ang": -0.1, "rerun": "So r²SCAN and HSE06 were run again from r²SCAN's own ground state, which stops sooner, with less of that transfer, and those are the values here. Where a transfer is real, the first value may be the better one. PBEsol's correction for the images takes the new dipole too. At first r²SCAN gave 535.05 eV.", "doubt": "Its energy was slow to settle, probably as electrons drifted into a level that the hole pulls down. So every functional's value may include some or all of that transfer, and a measured line may be split, or lie higher. ", "binding_energy_eV": {"r²SCAN": 535.27, "HSE06": 535.4, "PBEsol": 535.38}, "shifts": [{"from": "the substrate's own line", "eV": {"r²SCAN": 0.56, "HSE06": 0.7, "PBEsol": 0.57}, "initial-state_part_in_r²SCAN_eV": 1.25, "final-state_part_in_r²SCAN_eV": -0.69}, {"from": "free RuO4's O bonded to Ru", "eV": {"r²SCAN": -4.06, "HSE06": -3.99, "PBEsol": -4.04}, "initial-state_part_in_r²SCAN_eV": -2.17, "final-state_part_in_r²SCAN_eV": -1.89}], "in_r²SCAN": {"bader_charge_without_and_with_the_hole_e": [-0.96, -0.68], "species'_gain_of_bader_electrons_with_the_hole": 0.48, "correction_for_the_hole's_images_already_included_eV": 3.17}}, {"line": "O 1s", "atom": "O3", "which_is": "O in RuO4, bonded to Ru, and to Hf of the surface", "atoms_like_it_with_itself": 1, "bond_lengths_ang": {"Ru": [1.73], "surface Hf": [2.55]}, "height_over_the_clean_face's_outermost_heavy_atom_ang": 0.7, "rerun": "So r²SCAN and HSE06 were run again from r²SCAN's own ground state, which stops sooner, with less of that transfer, and those are the values here. Where a transfer is real, the first value may be the better one. PBEsol's correction for the images takes the new dipole too. At first r²SCAN gave 535.43 eV.", "doubt": "Its energy was slow to settle, probably as electrons drifted into a level that the hole pulls down. So every functional's value may include some or all of that transfer, and a measured line may be split, or lie higher. ", "binding_energy_eV": {"r²SCAN": 535.75, "HSE06": 535.89, "PBEsol": 535.85}, "shifts": [{"from": "the substrate's own line", "eV": {"r²SCAN": 1.04, "HSE06": 1.2, "PBEsol": 1.04}, "initial-state_part_in_r²SCAN_eV": 2.34, "final-state_part_in_r²SCAN_eV": -1.3}, {"from": "free RuO4's O bonded to Ru", "eV": {"r²SCAN": -3.57, "HSE06": -3.48, "PBEsol": -3.56}, "initial-state_part_in_r²SCAN_eV": -1.06, "final-state_part_in_r²SCAN_eV": -2.51}], "in_r²SCAN": {"bader_charge_without_and_with_the_hole_e": [-0.65, -0.53], "species'_gain_of_bader_electrons_with_the_hole": 0.64, "correction_for_the_hole's_images_already_included_eV": 3.16}}, {"line": "O 1s", "atom": "O4", "which_is": "O in RuO4, bonded to Ru", "atoms_like_it_with_itself": 1, "bond_lengths_ang": {"Ru": [1.71]}, "hydrogen_bonds": ["accepted from N, 2.20 Å from the H"], "height_over_the_clean_face's_outermost_heavy_atom_ang": 2.0, "rerun": "So r²SCAN and HSE06 were run again from r²SCAN's own ground state, which stops sooner, with less of that transfer, and those are the values here. Where a transfer is real, the first value may be the better one. PBEsol's correction for the images takes the new dipole too. At first r²SCAN gave 535.21 eV.", "doubt": "Its energy was slow to settle, probably as electrons drifted into a level that the hole pulls down. So every functional's value may include some or all of that transfer, and a measured line may be split, or lie higher. ", "binding_energy_eV": {"r²SCAN": 535.51, "HSE06": 535.73, "PBEsol": 535.58}, "shifts": [{"from": "the substrate's own line", "eV": {"r²SCAN": 0.8, "HSE06": 1.04, "PBEsol": 0.77}, "initial-state_part_in_r²SCAN_eV": 2.23, "final-state_part_in_r²SCAN_eV": -1.43}, {"from": "free RuO4's O bonded to Ru", "eV": {"r²SCAN": -3.81, "HSE06": -3.65, "PBEsol": -3.84}, "initial-state_part_in_r²SCAN_eV": -1.18, "final-state_part_in_r²SCAN_eV": -2.63}], "in_r²SCAN": {"bader_charge_without_and_with_the_hole_e": [-0.59, -0.46], "species'_gain_of_bader_electrons_with_the_hole": 0.65, "correction_for_the_hole's_images_already_included_eV": 3.15}}, {"line": "O 1s", "atom": "O5", "which_is": "O in RuO4, bonded to Ru", "atoms_like_it_with_itself": 1, "bond_lengths_ang": {"Ru": [1.67]}, "height_over_the_clean_face's_outermost_heavy_atom_ang": 2.6, "rerun": "So r²SCAN and HSE06 were run again from r²SCAN's own ground state, which stops sooner, with less of that transfer, and those are the values here. Where a transfer is real, the first value may be the better one. PBEsol's correction for the images takes the new dipole too. At first r²SCAN gave 536.05 eV.", "doubt": "Its energy was slow to settle, probably as electrons drifted into a level that the hole pulls down. So every functional's value may include some or all of that transfer, and a measured line may be split, or lie higher. ", "binding_energy_eV": {"r²SCAN": 536.33, "HSE06": 536.61, "PBEsol": 536.33}, "shifts": [{"from": "the substrate's own line", "eV": {"r²SCAN": 1.62, "HSE06": 1.91, "PBEsol": 1.51}, "initial-state_part_in_r²SCAN_eV": 2.98, "final-state_part_in_r²SCAN_eV": -1.36}, {"from": "free RuO4's O bonded to Ru", "eV": {"r²SCAN": -2.98, "HSE06": -2.77, "PBEsol": -3.08}, "initial-state_part_in_r²SCAN_eV": -0.42, "final-state_part_in_r²SCAN_eV": -2.56}], "in_r²SCAN": {"bader_charge_without_and_with_the_hole_e": [-0.51, -0.38], "species'_gain_of_bader_electrons_with_the_hole": 0.65, "correction_for_the_hole's_images_already_included_eV": 3.15}}, {"line": "Hf 4f7/2", "atom": "Hf6", "which_is": "surface Hf bonded to 6 O, and to O of the species", "atoms_like_it_with_itself": 1, "bond_lengths_ang": {"O": [2.01, 2.03, 2.13, 2.17, 2.2, 2.23], "species O": [2.29]}, "height_over_the_clean_face's_outermost_heavy_atom_ang": -1.6, "binding_energy_eV": {"r²SCAN": 20.85, "HSE06": 20.83, "PBEsol": 20.46}, "shifts": [{"from": "the substrate's own line", "eV": {"r²SCAN": 0.05, "HSE06": 0.06, "PBEsol": 0.05}, "initial-state_part_in_r²SCAN_eV": -0.01, "final-state_part_in_r²SCAN_eV": 0.06}], "in_r²SCAN": {"bader_charge_without_and_with_the_hole_e": [2.64, 2.79], "correction_for_the_hole's_images_already_included_eV": 3.02}}, {"line": "N 1s", "atom": "N7", "which_is": "surface N bonded to 2 H and Hf, and to Ru of the species", "atoms_like_it_with_itself": 1, "bond_lengths_ang": {"H": [1.02, 1.02], "Hf": [2.32], "species Ru": [2.16]}, "height_over_the_clean_face's_outermost_heavy_atom_ang": 1.0, "doubt": "Its energy was slow to settle, probably as electrons drifted into a level that the hole pulls down. So every functional's value may include some or all of that transfer, and a measured line may be split, or lie higher. ", "binding_energy_eV": {"r²SCAN": 402.89, "HSE06": 403.15, "PBEsol": 402.93}, "in_r²SCAN": {"bader_charge_without_and_with_the_hole_e": [-1.19, -1.25], "correction_for_the_hole's_images_already_included_eV": 3.22}}, {"line": "Hf 4f7/2", "atom": "Hf8", "which_is": "surface Hf bonded to 5 O and N, and to O of the species", "atoms_like_it_with_itself": 2, "bond_lengths_ang": {"O": [1.99, 2.02, 2.1, 2.21, 2.24], "N": [2.32], "species O": [2.21]}, "height_over_the_clean_face's_outermost_heavy_atom_ang": -1.2, "binding_energy_eV": {"r²SCAN": 20.69, "HSE06": 20.7, "PBEsol": 20.3}, "shifts": [{"from": "the substrate's own line", "eV": {"r²SCAN": -0.11, "HSE06": -0.07, "PBEsol": -0.11}, "initial-state_part_in_r²SCAN_eV": -0.21, "final-state_part_in_r²SCAN_eV": 0.1}], "in_r²SCAN": {"bader_charge_without_and_with_the_hole_e": [2.6, 2.75], "correction_for_the_hole's_images_already_included_eV": 3.05}}], "agreement_of_the_functionals": {"shifts_whose_sign_they_agree_on": 9, "shifts_whose_sign_they_disagree_on": 0, "other_shifts_within_0.1_eV_of_zero_in_one_or_more": 2, "their_mean_span": "0.17 eV, or 8% of the shifts' mean size"}, "clean_face's_top_atoms'_binding_energies_in_r²SCAN_eV": ["N bonded to 2 H and 2 Hf, 0.0 Å deep: 402.16", "Hf bonded to 5 O and N, 1.3 Å deep: 20.60", "O bonded to H and 2 Hf, 0.9 Å deep: 535.74", "Hf bonded to 6 O and N, 1.6 Å deep: 20.81", "O bonded to 2 Hf, 0.4 Å deep: 534.07", "O bonded to 3 Hf, 1.8 Å deep: 534.58", "O bonded to 4 Hf, 2.9 Å deep: 535.05"], "structure": {"about": "In Å, with z along the outward normal. The atoms with lines are numbered, and the rest of the species and the slab's nearest atoms follow.", "cell_ang": [[10.179, 0.0, 0.0], [0.0, 10.368, 0.0], [0.0, 0.0, 25.0]], "atoms": ["Ru1 0.00 0.00 0.00", "O2 -1.19 0.37 -1.38", "O3 0.26 -1.60 -0.61", "O4 1.54 0.34 0.65", "O5 -1.01 -0.11 1.33", "Hf6 -2.56 -0.60 -2.94", "N7 0.07 2.14 -0.29", "Hf8 -0.44 2.10 -2.55", "H -0.73 2.51 0.21", "H 0.93 2.46 0.16", "O -2.00 3.04 -1.74", "O -1.99 -2.11 -1.75", "O 0.78 3.61 -3.11", "O -4.33 -1.56 -3.17", "O -1.01 0.62 -3.92", "O -3.65 1.07 -2.17", "O -3.29 0.11 -4.86", "H 3.39 0.65 -0.51", "O 1.39 0.93 -2.17", "O -1.48 -2.06 -4.24", "O -1.48 3.14 -4.23", "H -3.04 1.81 -1.87", "H 2.00 1.63 -1.83", "Hf -0.44 -3.08 -2.56", "O 0.83 -1.61 -3.23", "H 2.03 -3.43 -1.84", "H -3.06 7.02 -1.86", "H -0.51 -5.37 -0.97", "N 3.91 0.42 -1.35", "O 1.40 -4.14 -2.15", "O 3.23 -2.17 -1.75", "Hf -2.53 4.61 -2.88"]}, "run_times": ["the ground state of a slab in VASP, in PBEsol and then r²SCAN and then HSE06, with its answer to a field (133 atoms): 3,228 s on 16 vCPUs (Intel Xeon).", "a core hole of a slab in VASP, in PBEsol and then r²SCAN and then HSE06, 8 runs (133 atoms): 1,432 to 2,408 s each on 16 vCPUs (AMD EPYC, Intel Xeon).", "a core hole of a slab in VASP, in r²SCAN and then HSE06, 5 runs (133 atoms): 1,400 to 1,929 s each on 16 vCPUs (AMD EPYC, Intel Xeon)."]}